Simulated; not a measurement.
{"formula": "Sb2Te2S", "space_group": "Pnma", "property": "band gap under pressure", "method": {"name": "r²SCAN+rVV10, from cells of slightly less and more volume with the shape and atoms relaxed, at 0 K", "program": "dft", "known_error": "In our tests of r²SCAN on nine mostly stiff crystals without moments, the gap's dE/d ln V was on average 1.0 eV from the measured one and its dE/dP 7 meV per GPa, though a soft crystal's error per GPa can be many times that."}, "notes": ["The slopes leave out spin–orbit coupling, which can change them.", "The remaining notes are on the crystal's structure and ground state.", "Without spin–orbit coupling, a narrow gap in r²SCAN+rVV10 of a compound of Sb, Te, Hg or Tl can be too wide as well as too narrow."], "caution": "Some of these results are doubtful; see the notes after them.", "values": {"gap_slope_with_pressure_meV_per_GPa": -208, "gap_slope_with_log_volume_eV": 3.76, "least_direct_gap_slope_with_log_volume_eV": 3.22, "hydrostatic_bulk_modulus_GPa": 18.0}, "structure": {"cell": {"a": 9.621, "b": 6.054, "c": 10.923}, "sites": [["Sb", "4c", 0.0629, 0.25, 0.2275], ["Sb", "4c", 0.174, 0.25, 0.5832], ["Te", "4c", 0.3692, 0.25, 0.0688], ["Te", "4c", 0.4574, 0.25, 0.6632], ["S", "4c", 0.2623, 0.25, 0.3717]], "relaxed_in": "r²SCAN+rVV10", "starting_structure": "a calculated one from the Alexandria database"}, "ground_state": {"method": "r²SCAN+rVV10", "program": "dft", "energy_above_hull_meV_per_atom": 69, "band_gap_eV": 0.28, "band_gap_with_spin_orbit_eV": 0.27, "magnetic_order": "none"}, "notes_on_the_results": {"notes": ["With 1% less and more volume (steps of 0.01 in ln V), and the shape and atoms relaxed, the pressure changes by +0.19 and −0.17 GPa, which is a bulk modulus of 18.0 GPa. Each 1% of volume changes a by 0.23%, b by 0.16% and c by 0.61%.", "The r²SCAN+rVV10 gap changes by −38 meV when squeezed and by +37 meV when stretched, so dE/d ln V is 3.76 eV and dE/dP is −208.4 meV per GPa.", "The least direct gap changes by −32 meV when squeezed and by +32 meV when stretched, so its dE/d ln V is 3.22 eV and its dE/dP is −178.6 meV per GPa.", "Its elastic constants didn't settle whether the structure is mechanically stable, and these results are for it with its symmetry kept.", "The remaining notes are on the crystal's structure and ground state.", "Another structure of this formula, one built by analogy with a form of Sb₂Te₂Se, in space group R-3m, whose strongest bonds, judged by their lengths, form layers, lies 67 meV per atom below the crystal.", "The ground state's band edges weren't searched for again with spin–orbit coupling, so its gap with that may be too wide."]}, "run_times": {"this_property": ["r²SCAN+rVV10 relaxation in a fixed cell, 6 runs (20 atoms, 60 k-points): from 10 s (1 step) to 45 s (7 steps) on 16 vCPUs, summing to 2.5 min.", "r²SCAN+rVV10 single point with band energies, 3 runs (20 atoms, 54 k-points, bands at 71 k-points): 13 to 31 s each on 16 vCPUs, summing to 59 s.", "Together these used 55 vCPU-minutes."]}}